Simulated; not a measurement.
{"formula": "Ba2InIrO6", "space_group": "Fm-3m", "property": "band gap", "method": {"name": "HSE06, without phonons or spin–orbit coupling", "program": "dft", "known_error": "In our one test on a magnet of a 4d or 5d metal HSE06's gap was about 2 eV wider than the measured one, and in 44 magnetic insulators of 3d metals it missed by 0.7 eV on average."}, "notes": ["The least direct gap is taken within one spin.", "HSE06's band edges were sought on its k-mesh, at points where the ground state's bands lie at or near their edges, and where its own levels pointed to a narrower gap. So a place that symmetry doesn't fix is usually taken from those bands, and is only rough.", "HSE06 with spin–orbit coupling isn't set up here for magnets.", "Spin–orbit coupling, which is left out, may change this gap.", "An atomic sphere holds only a third to three quarters of a 4d or 5d ion's spin.", "Coordinates of k are in the reciprocal axes of the conventional cell.", "The remaining notes are on the crystal's structure and ground state.", "Without a U, r²SCAN can turn an insulating oxide or halide with moments into a metal.", "The magnetic orders were compared without spin–orbit coupling, which is strong on Ir, and can change which is lowest.", "r²SCAN can give a metal moments that are too large, or that the real one lacks, and can choose the wrong order."], "caution": "Some of these results are doubtful; see the notes after them.", "structure": {"cell": {"a": 8.226}, "sites": [["Ba", "8c", 0.25, 0.25, 0.25], ["In", "4a", 0, 0, 0], ["Ir", "4b", 0.5, 0.5, 0.5], ["O", "24e", 0.2601, 0, 0]], "relaxed_in": "r²SCAN", "starting_structure": "a calculated one from the Alexandria database"}, "values": {"band_gap_eV": 1.26, "gap_type": "indirect", "valence_top_at": "near k = (0.8, 0.4, 0)", "conduction_bottom_at": "near k = (0.53, 0.27, 0.27)", "least_direct_gap_eV": 1.29, "least_direct_gap_at": "near k = (0.53, 0.27, 0.27)", "band_gap_with_spin_orbit_eV": null, "sizes_of_the_largest_moments_within_atomic_spheres_μB": {"Ir": 0.92, "O": 0.11}}, "ground_state": {"method": "r²SCAN", "program": "dft", "energy_above_hull_meV_per_atom": 0, "band_gap_eV": 0.0, "band_gap_with_spin_orbit_eV": 0.0, "magnetic_order": "ferromagnetic", "kind_of_order_is_decided_in_this_method": false}, "notes_on_the_results": {"notes": ["Both edges belong to the minority spin.", "HSE06's state is the lower of two that were found with the d or f orbitals filled differently, by 28 meV per atom.", "HSE06 can hold up moments and open a false gap in a compound of a 4d or 5d metal that is really a metal, as many ruthenates and molybdates are.", "The structure was relaxed as a metal's, since r²SCAN leaves it no gap.", "The remaining notes are on the crystal's structure and ground state.", "Learned potentials relaxed some other structures of this formula and put them higher, and DFT didn't calculate them, so one may still be lower.", "The magnetic order is undecided, since the lowest states are too close to rank with confidence.", "The Ir ions lie on a symmetry axis and, by a rough count from the net moment, may have their d level partly filled. Uniform strains that split it led to no clearly lower state, but no run started from a Jahn–Teller distortion that alternates from ion to ion. So r²SCAN could have missed a gap that needs such a distortion, or an order of the orbitals or charges.", "Spin–orbit coupling takes the ground state's density of states at the Fermi level from 0.41 to 0.22 per eV per atom.", "By the formula's charges, its Ir has four 5d electrons, and in an octahedron spin–orbit coupling usually leaves such an ion with no moment (J = 0). So the real crystal may well have no moments on Ir, and no order of them. In our tests K₂OsBr₆ and Ba₂YIrO₆ kept their moments even with the coupling, though both are really non-magnetic (Warzanowski et al., doi:10.1103/PhysRevB.108.125120, 2023; and Hammerath et al., arXiv:1707.06027, 2017)."]}, "run_times": {"this_property": ["HSE06 single point with band energies (10 atoms, 5×5×5 k-mesh, bands at 4 k-points, spin-polarised): 1.9 min on 16 vCPUs (AMD EPYC).", "PBEsol+U single point, 3 runs (10 atoms, 16 k-points, spin-polarised): 3 to 15 s each on 4 vCPUs (AMD EPYC), summing to 22 s.", "PBEsol+U search for the lowest filling of the orbitals (10 atoms, 16 k-points, spin-polarised, light settings): 33 s on 4 vCPUs (AMD EPYC).", "PBEsol+U single point (10 atoms, 16 k-points, spin-polarised): 5 s on 4 vCPUs (AMD EPYC).", "HSE06 single point with band energies, 2 runs (10 atoms, 5×5×5 k-mesh, spin-polarised): 39 s (bands at 4 k-points) and 47 s (bands at 14 k-points) on 16 vCPUs (AMD EPYC).", "Together these used 57 vCPU-minutes."]}}